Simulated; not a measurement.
{"formula": "Ag7Te", "space_group": "Fm-3m", "property": "plasma frequency and Fermi velocity", "method": {"name": "r²SCAN", "program": "The DFT code and BoltzTraP2 26.3.1", "known_error": "In our tests on 28 metals, its plasma frequencies missed the measured ones by 13% in the median and were mostly too high, most of all in the magnets Fe and FeSn, at 1.7 and 2.6 times the measured."}, "notes": ["BoltzTraP2 interpolated the bands from 328 irreducible k-points. The sums over the Fermi surface are at 300 K, without spin–orbit coupling. The plasma frequency is Drude's, unscreened. All electrons are taken to have one mean free path λ, which isn't calculated. Correlations that make electrons heavier are left out."], "values": {"plasma_frequency_eV": 5.22, "rms_fermi_velocity_1e5_m_per_s": 10.0, "resistivity_times_mean_free_path_1e-16_ohm_m2": 19.0}, "structure": {"cell": {"a": 8.435}, "sites": [["Ag", "4a", 0, 0, 0], ["Ag", "24d", 0, 0.25, 0.25], ["Te", "4b", 0.5, 0.5, 0.5]], "relaxed_in": "r²SCAN", "starting_structure": "a calculated one from the Alexandria database"}, "ground_state": {"method": "r²SCAN", "program": "dft", "energy_above_hull_meV_per_atom": 116, "magnetic_order": "none"}, "notes_on_the_results": {"notes": ["On their own k-mesh, these sums have 0.19 states per eV and atom at the Fermi level."]}, "run_times": {"this_property": ["r²SCAN single point with band energies, 3 runs (8 atoms, 7×7×7 k-mesh): from 10 s (bands at 29 k-points) to 19 s (bands at 145 k-points) on 4 vCPUs, summing to 40 s.", "r²SCAN single point with band energies, 4 runs (8 atoms, 7×7×7 k-mesh): from 9 s to 19 s (both of those: bands at 320 k-points) on 16 vCPUs, summing to 52 s.", "BoltzTraP2, band interpolation and Boltzmann transport, 4 runs (8 atoms, 4 bands): from 10 s (145 irreducible k-points) to 12 s (29 irreducible k-points) on 4 vCPUs (Intel Xeon), summing to 43 s.", "Together these used 19 vCPU-minutes."]}}